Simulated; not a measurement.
{"formula": "Hf5TaC4", "space_group": "C2/m", "property": "plasma frequency and Fermi velocity", "method": {"name": "r²SCAN", "program": "The DFT code and BoltzTraP2 26.3.1", "known_error": "In our tests on 28 metals, its plasma frequencies missed the measured ones by 13% in the median and were mostly too high, most of all in the magnets Fe and FeSn, at 1.7 and 2.6 times the measured."}, "notes": ["BoltzTraP2 interpolated the bands from 2799 irreducible k-points. The sums over the Fermi surface are at 300 K, without spin–orbit coupling. The plasma frequency is Drude's, unscreened. All electrons are taken to have one mean free path λ, which isn't calculated. Correlations that make electrons heavier are left out."], "structure": {"cell": {"a": 13.998, "b": 3.261, "c": 6.519, "beta": 104.08}, "sites": [["Hf", "2a", 0, 0, 0], ["Hf", "4i", 0.3352, 0, 0.653], ["Hf", "4i", 0.3346, 0, 0.1784], ["Ta", "2c", 0, 0, 0.5], ["C", "4i", 0.1665, 0, 0.5865], ["C", "4i", 0.4978, 0, 0.2533]], "relaxed_in": "r²SCAN", "starting_structure": "a calculated one from the Alexandria database"}, "values": {"plasma_frequency_eV": 2.89, "rms_fermi_velocity_1e5_m_per_s": 3.02, "resistivity_times_mean_free_path_1e-16_ohm_m2": 21.9, "lowest_plasma_frequency_eV": 2.42, "highest_plasma_frequency_eV": 3.42, "resistivity_times_mean_free_path_along_best_axis_1e-16_ohm_m2": 16.1, "resistivity_times_mean_free_path_along_worst_axis_1e-16_ohm_m2": 30.9}, "ground_state": {"method": "r²SCAN", "program": "dft", "energy_above_hull_meV_per_atom": 102, "magnetic_order": "none"}, "notes_on_the_results": {"notes": ["The plasma frequency is 3.42 eV along b, 2.73 at 28° from [101] and 2.42 at 13° from [10−1], with a root mean square of 2.89. On their own k-mesh, these sums have 0.50 states per eV and atom at the Fermi level.", "The resistivity times λ is 16.1 × 10⁻¹⁶ Ω m² along b, 23.6 at 26° from [101] and 30.9 at 15° from [10−1], with a harmonic mean of 21.9."]}, "run_times": {"this_property": ["r²SCAN single point with band energies, 8 runs (10 atoms, 288 k-points): from 8 s (bands at 144 k-points) to 3.8 min (bands at 1,102 k-points) on 16 vCPUs (AMD EPYC), summing to 6.2 min.", "BoltzTraP2, band interpolation and Boltzmann transport, 4 runs (10 atoms, 4 bands): from 3 s (144 irreducible k-points) to 33 s (2,799 irreducible k-points) on 4 vCPUs (Intel Xeon), summing to 45 s.", "Together these used 1.7 vCPU-hours."]}}